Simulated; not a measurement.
{"formula": "YZn4Ga3", "space_group": "P4/mmm", "property": "relaxed structure and formation energy", "method": {"name": "r²SCAN", "program": "dft", "known_error": "On alloys and other crystals with few anions or none in our tests, it missed measured formation enthalpies by 0.05 eV per atom and volumes by 1.5% on average. Its competing phases and elements may have used any of our builds. Put on one zero, their energies agreed within 0.13 meV per atom in nine of ten, but about one magnetic run in fifty ended in another state."}, "notes": ["A learned potential took the relaxation's first steps, and DFT finished it. No distortion of lower symmetry was looked for, except any that an order of spins or orbitals brings, so the crystal may be unstable against one.", "The hull is built from a list of measured and predicted phases of these elements, in the same method. Most of those were relaxed by a learned potential and then loosely by DFT, which in a few left the potential's cell as it was.", "In our tests the cohesive energies of 22 transition metals missed by 0.4 eV per atom on average, and a compound carries its elements' errors in proportion.", "The states at the Fermi level are averaged over about 0.1 eV.", "A label such as Ga1 counts that element's sites, in the structure's order.", "The formation energy is relative to hcp Y (ferromagnetic in r²SCAN, unlike the real metal; the moments lower that metal by about 40 meV per Y atom), hcp Zn and α-Ga.", "Our list of phases has no other structure of this formula, so none was compared."], "structure": {"cell": {"a": 4.198, "c": 7.987}, "sites": [["Y", "1a", 0, 0, 0], ["Zn", "4i", 0, 0.5, 0.3221], ["Ga", "1b", 0, 0, 0.5], ["Ga", "2h", 0.5, 0.5, 0.1491]], "relaxed_in": "r²SCAN", "before_relaxation": {"source": "a calculated one from the Alexandria database", "space_group": "P4/mmm", "cell": {"a": 4.227, "c": 8.164}, "sites": [["Y", "1a", 0, 0, 0], ["Zn", "4i", 0, 0.5, 0.3188], ["Ga", "1b", 0, 0, 0.5], ["Ga", "2h", 0.5, 0.5, 0.1469]]}}, "values": {"formation_energy_eV_per_atom": -0.311, "energy_above_hull_meV_per_atom": 21, "cohesive_energy_eV_per_atom": 2.63, "band_gap_eV": 0.0, "states_at_fermi_level_per_eV_per_atom": 0.2, "unenhanced_sommerfeld_coefficient_mJ_per_K2_per_mol_of_atoms": 0.48, "density_g_per_cm3": 6.6, "volume_Å3_per_atom": 17.59, "magnetic_order": "none", "dimensions_of_bonding": 3, "is_polar": false, "nearest_neighbours_Å": {"Ga–Ga": 2.38, "Zn–Ga": 2.51, "Y–Ga": 3.2}, "neighbours": {"Y": "8 Ga at 3.20 Å and 8 Zn at 3.32 Å", "Zn": "4 Ga (2 at 2.51 and 2 at 2.53 Å), 5 Zn (1 at 2.84 and 4 at 2.97 Å) and 2 Y at 3.32 Å", "Ga1": "8 Zn at 2.53 Å [cube]", "Ga2": "1 Ga at 2.38 Å, 4 Zn at 2.51 Å and 4 Y at 3.20 Å"}, "lowest_mixture_of_other_formulas": [{"formula": "YZn2Ga2", "space_group": "I4/mmm", "share_of_atoms": 0.486, "formation_energy_eV_per_atom": -0.524, "structure_is_by_analogy": true}, {"formula": "YZn11", "space_group": "I4_1/amd", "share_of_atoms": 0.333, "formation_energy_eV_per_atom": -0.232, "structure_is_by_analogy": true}, {"formula": "Ga", "share_of_atoms": 0.181}], "energy_above_that_mixture_meV_per_atom": 21}, "notes_on_the_results": {"notes": ["No lower state came from starting with parallel spins."]}, "run_times": {"relaxation_and_ground_state": ["The learned potential PET-MAD, first guess at the structure, which DFT may not use (8 atoms): 13 s on 4 vCPUs (AMD EPYC).", "r²SCAN single point, 5 runs (8 atoms): from 7 s (216 k-points, light settings) to 16 s (648 k-points) on 4 vCPUs (AMD EPYC), summing to 53 s.", "r²SCAN relaxation (8 atoms, 294 k-points, 5 steps): 18 s on 4 vCPUs (AMD EPYC).", "r²SCAN relaxation (8 atoms, 648 k-points, 4 steps): 10 s on 16 vCPUs (AMD EPYC).", "r²SCAN single point with band energies (8 atoms, 300 k-points, bands at 160 k-points): 14 s on 4 vCPUs (AMD EPYC).", "Together these used 9.2 vCPU-minutes."]}}